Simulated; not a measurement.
{"formula": "InGa2N3", "space_group": "Cmc2_1", "property": "self-trapping of a carrier as a small polaron", "of": {"carrier": "electron"}, "method": {"name": "r²SCAN supercell at one k-point, searched from several distortions in PBEsol, with the carrier's self-interaction avoided by taking its energy from an orbital of the distorted, neutral cell and its forces from a run with a twentieth of it", "program": "VASP 6.6.1, with our DFT code for the permittivities", "known_error": "In 34 cases in oxides and halides, of which only three were free holes, it agreed with measurement on whether a carrier traps itself."}, "notes": ["A starting distortion around a single atom was calculated for In and Ga, and for no other element.", "The remaining notes are on the crystal's structure and ground state.", "The gap in r²SCAN is typically 20 to 30% too narrow, by our tests."], "structure": {"cell": {"a": 9.919, "b": 5.72, "c": 5.335}, "sites": [["In", "4a", 0, 0.1751, 0], ["Ga", "8b", 0.1705, 0.3366, 0.4968], ["N", "4a", 0, 0.1926, 0.5935], ["N", "8b", 0.1804, 0.3467, 0.1304]], "relaxed_in": "r²SCAN", "starting_structure": "a calculated one from the Materials Project"}, "values": {"trapping_energy_eV": 0.0}, "ground_state": {"method": "r²SCAN", "program": "our DFT code", "energy_above_hull_meV_per_atom": 12, "magnetic_order": "none"}, "notes_on_the_results": {"notes": ["The supercell has 72 atoms, and its images lie 9.9 Å apart. In that cell, at one mean-value k-point, away from Γ, VASP relaxed three starting distortions with PBEsol, in which none bound the electron, and then the likeliest of them with r²SCAN. In r²SCAN, at that k-point, the undistorted cell's lowest empty orbital is 65% on N, 18% on Ga and 17% on In, counting only what lies within spheres about the atoms, which would miss much of it if it is s-like.", "No self-trapped electron was found. From the likeliest starting structure it spread too far to count as localised in both functionals, even when the forces that it exerts on the atoms were artificially increased. So the trapping energy is given as 0. A large polaron, wider than the cell, isn't ruled out."]}, "run_times": {"this_property": ["Our DFT code, r²SCAN single point (12 atoms, 72 k-points): 5 s on 4 vCPUs (Intel Xeon 6975P-C).", "Our DFT code, r²SCAN DFPT Γ-point phonons, permittivity and Born charges with their ground state (12 atoms, 144 k-points, 576-point k-mesh for the density and further k-points of its own for the field's response): 6.2 min on 4 vCPUs (AMD EPYC)."]}}